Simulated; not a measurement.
{"formula": "Ba2ZnGe2O7", "space_group": "P-42_1m", "property": "orbital make-up of the electronic states", "method": {"name": "r²SCAN, with Löwdin's projections of the states", "program": "our DFT code", "known_error": "In our tests on 61 crystals, our DFT code and VASP agreed within 0.05 eV on a centre and 1 point on a share nine times in ten, but another choice of orbitals often changes a share by 10 to 60% of itself, and typically moves a centre by 0.1 eV, or by 0.3 for an early metal's d and 0.7 for a metal's p."}, "notes": ["Our DFT code projects the states on free atoms' orbitals, made orthogonal by Löwdin's method, and our own script averages over energy, so counts and shares are approximate.", "A shell's centre is the mean energy of the middle 80% of its filled states, over all its element's atoms, and its marks are the means around their 10% and 90% points. Its count includes its share of the bonds, so a formally empty shell has one too.", "What a shell has below the lowest energy that is counted, as in the 2s bands of N, O and F, is left out, so its count can be short.", "In our tests against measurement (in arXiv:1505.05245 and arXiv:2007.11150), r²SCAN put the d states of Zn and Cd 1.6 to 3.2 eV too high.", "Energies are from the valence-band top, and states are counted down to −12 eV, or −17 for Ba 5p, Zn 3d and Ge 4s. A shell may have gaps between its marks, so its centre is a mean and needn't be a level. Weight in a distant band can pull a mark far out, and the centre too.", "The shares of the highest filled and the lowest empty state are means over any states that are degenerate with them. Those within 0.3 eV can differ, since a flatter band nearby can outweigh that state.", "The empty d shell of Ba is projected on for the shares, and not for the counts.", "The d shell of Ba is wide enough to take in part of the neighbours' states, so its weight in the filled states can be too high.", "These states are calculated without spin–orbit coupling, which would split Ba 5p.", "The remaining notes are on the crystal's structure and ground state.", "The gap in r²SCAN is typically 20 to 30% too narrow, by our tests."], "caution": "Some of these results are doubtful; see the notes after them.", "structure": {"cell": {"a": 8.364, "c": 5.574}, "sites": [["Ba", "4e", 0.1652, 0.6652, 0.4924], ["Zn", "2a", 0, 0, 0], ["Ge", "4e", 0.3587, 0.8587, 0.0387], ["O", "2c", 0, 0.5, 0.8421], ["O", "4e", 0.3614, 0.8614, 0.7295], ["O", "8f", 0.0798, 0.183, 0.8134]], "relaxed_in": "r²SCAN", "starting_structure": "a calculated one from the Materials Project"}, "values": {"filled_shells": {"Ba 5p": {"electrons_per_atom": 5.9, "centre_eV": -10.16, "lower_mark_eV": -10.3, "upper_mark_eV": -9.2}, "Zn 3d": {"electrons_per_atom": 9.9, "centre_eV": -3.69, "lower_mark_eV": -4.5, "upper_mark_eV": -1.2}, "Ge 4s": {"electrons_per_atom": 0.5, "centre_eV": -6.58, "lower_mark_eV": -7.6, "upper_mark_eV": -4.4}, "Ge 4p": {"electrons_per_atom": 1.0, "centre_eV": -3.57, "lower_mark_eV": -5.4, "upper_mark_eV": -1.9}, "O 2p": {"electrons_per_atom": 5.2, "centre_eV": -1.92, "lower_mark_eV": -5.1, "upper_mark_eV": -0.4}}, "shares_within_0.3_eV_of_the_valence_band_top_percent": {"O 2p": 80, "Zn 3d": 15, "Ba 5d": 1, "the rest": 3}, "shares_within_0.3_eV_of_the_conduction_band_bottom_percent": {"Ge 4s": 11, "O 2p": 11, "Ba 5d": 2, "the rest": 75}, "shares_of_the_highest_filled_state_percent": {"O 2p": 80, "Zn 3d": 17, "the rest": 2}, "shares_of_the_lowest_empty_state_percent": {"Ge 4s": 11, "O 2p": 8, "Ba 5d": 2, "the rest": 79}}, "ground_state": {"method": "r²SCAN", "program": "our DFT code", "energy_above_hull_meV_per_atom": 0, "magnetic_order": "none"}, "notes_on_the_results": {"notes": ["The highest energy at which Ba 5p holds most of the states is −9.94 eV, and the next band begins 2.25 eV above that.", "The rest of the states lies in shells that aren't named, such as most elements' outer s, or in no orbital, as between the atoms. At the conduction-band bottom it is so large that the named shells are a poor description. Most metals' empty p shells aren't projected on, so their neighbours' counts and shares take in part of that weight."]}, "run_times": {"this_property": ["Our DFT code, r²SCAN single point with density of states, 2 runs (24 atoms, 45 k-points, 490-point k-mesh for the density of states): 40 to 41 s each on 16 vCPUs (AMD EPYC).", "Of these, the runs added for the analysis of the shells (methods run: r²SCAN) used 11 vCPU-minutes.", "Of these, the runs added for the analysis of the band edges (methods run: r²SCAN) used 11 vCPU-minutes.", "A calculation may also rest on runs that weren't added for it."]}}